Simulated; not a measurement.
{"formula": "CaTiO3", "space_group": "Pnma", "property": "surface energy and band edges", "of": {"face": "(0 1 0)", "terminations": ["CaO, with O at 1.60 Å beneath it as cut", "O, with Ti at 0.31 Å beneath it as cut"]}, "method": {"name": "r²SCAN on a slab, with HSE06 for the band edges that are marked so", "program": "dft", "known_error": "In our tests on ten faces, ionisation energies were on average 0.4 eV off in HSE06 and 0.8 in r²SCAN, and up to 1.1 and 1.7 too low (MgO), and seven faces' affinities 0.3 and 0.4 eV off on average, and up to 0.9 and 1.2; the surface energy is untested."}, "notes": ["The band edges are the crystal's own, and leave out the face's states in the gap, which either side may hold.", "The cut breaks 20.5 Ca–O (2.37 to 2.67 Å) and 6.8 Ti–O (1.95 Å) bonds per nm², for the two new faces together.", "The slab's two sides differ, so its energy and stress are their means, and any pair of numbers is in the order of the terminations.", "The slab is bare and stoichiometric. A learned potential (PET-OMat) chose its cut and starting positions, from which r²SCAN relaxed it, with its middle held. A reconstruction may have been missed.", "The remaining notes are on the crystal's structure and ground state.", "The gap in r²SCAN is typically 20 to 30% too narrow, by our tests."], "caution": "Some of these results are doubtful; see the notes after them.", "values": {"mean_surface_energy_J_per_m2": 1.28, "ionisation_energy_eV": [4.43, 6.98], "electron_affinity_eV": [1.6, 4.16], "ionisation_energy_hse06_eV": [5.1, 7.63], "electron_affinity_hse06_eV": [1.18, 3.71], "filled_surface_states_above_valence_top_eV": 1.05, "mean_tensile_surface_stress_averaged_over_directions_N_per_m": 0.5, "outer_atoms_move_out_from_slab_middle_A": [{"Ca": -0.21, "O": 0.0}, {"O": -0.05}]}, "structure": {"cell": {"a": 5.451, "b": 7.624, "c": 5.362}, "sites": [["Ca", "4c", 0.0419, 0.25, 0.4912], ["Ti", "4a", 0, 0, 0], ["O", "4c", 0.481, 0.25, 0.5768], ["O", "8d", 0.21, 0.5403, 0.7094]], "relaxed_in": "r²SCAN", "starting_structure": "a measured one from the Crystallography Open Database", "slab": {"atoms": 60, "thickness_A": 22.9, "surface_cell": {"a": 5.36, "b": 5.45, "gamma": 90.0}}}, "ground_state": {"method": "r²SCAN", "program": "dft", "energy_above_hull_meV_per_atom": 0, "magnetic_order": "none"}, "notes_on_the_results": {"notes": ["The surface stress isn't converged with thickness: a thinner slab gives 0.9 N/m."]}, "run_times": {"this_property": ["The learned potential PET-OMat, first guess at the structure, which DFT may not use (20 atoms): 9 s on 4 vCPUs (AMD EPYC).", "The learned potential PET-OMat, screening and relaxations of candidate slabs, 3 runs (at most 128 atoms): from 94 s (1 face) to 9.7 min (12 faces) on 16 vCPUs (AMD EPYC), summing to 14 min.", "r²SCAN relaxation in a fixed cell, 6 runs (9 k-points, cell with vacuum): from 44 s (40 atoms, 7 steps) to 7.6 min (60 atoms, 10 steps) on 16 vCPUs, summing to 19 min.", "r²SCAN single point, 8 runs: from 6 s (20 atoms, 60 k-points) to 57 s (40 atoms, 12 k-points, cell with vacuum) on 4 vCPUs (AMD EPYC), summing to 3.6 min.", "r²SCAN single point, 5 runs (cell with vacuum): from 26 s (40 atoms, 16 k-points) to 83 s (60 atoms, 12 k-points) on 16 vCPUs, summing to 4.5 min.", "r²SCAN single point with band energies, 3 runs (60 atoms, cell with vacuum): from 89 s to 2.8 min (both of those: 12 k-points, bands at 22 k-points) on 16 vCPUs, summing to 5.9 min.", "r²SCAN single point with band energies, 2 runs (20 atoms, bands at 1 k-point): 7 s (32 k-points) and 8 s (54 k-points) on 4 vCPUs (AMD EPYC).", "HSE06 single point with band energies (20 atoms, 54 k-points, bands at 3 k-points): 2.8 min on 16 vCPUs (Intel Xeon).", "HSE06 single point, 3 runs (40 atoms, cell with vacuum): from 3.9 min (6 k-points) to 7.2 min (9 k-points) on 16 vCPUs, summing to 15 min.", "Together these used 16 vCPU-hours.", "These runs were for 3 cuts of its faces together."]}}